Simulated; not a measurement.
{"formula": "Ca2CuAl", "space_group": "Amm2", "property": "optical response and colour of a metal", "method": {"name": "r²SCAN", "program": "dft", "known_error": "In our tests on 21 metals, its reflectance near 633 nm missed the measured one by 4 percentage points in the median, but by 19 to 28 in copper, TiN and AuAl₂, and in an earlier test by 38 in VN."}, "notes": ["The spectrum is that of independent particles, without local fields or spin–orbit coupling. The free electrons' damping isn't calculated, but taken as 0.1 eV. The transitions between bands are smeared by 0.1 eV, and their lifetimes, which would smooth peaks and dips, are left out.", "A reflectance is a flat surface's at normal incidence, and the colour is that of its mirror reflection in daylight. They and ε are means over polarisations. The film is free-standing and has that mean ε, and the sunlight is AM1.5G. The sphere is far smaller than the wavelength, and a value for a range is a mean over photon energy. The dip is the lowest clear local minimum from 390 to 750 nm, and its place is only rough.", "r²SCAN puts the filled d bands of Cu too high, so any transitions from them begin too low, in a true metal by some tenths of an eV.", "The lowest plasmon is taken as the first energy at which ε₁ rises through zero with an ε₂ under 2, or under 5 if that zero is sharp. The strongest peak of energy loss can lie far higher. Over 8 eV ε₁ often grazes zero, so the plasmon can be many eV wide, and another zero could have counted. Its energy hasn't been tested against measurement."], "structure": {"cell": {"a": 4.294, "b": 4.639, "c": 10.598}, "sites": [["Ca", "2a", 0, 0, 0], ["Ca", "2b", 0.5, 0, 0.2898], ["Cu", "2a", 0, 0, 0.6991], ["Al", "2b", 0.5, 0, 0.5946]], "relaxed_in": "r²SCAN", "starting_structure": "a calculated one from the Alexandria database"}, "values": {"unscreened_plasma_energy_of_free_electrons_eV": 4.81, "least_unscreened_plasma_energy_over_polarisations_eV": 2.97, "polarisation_of_plasmon_and_onset": "along a", "lowest_plasmon_eV": 10.62, "interband_onset_eV": null, "reflectance_percent": {"450 nm": 61, "550 nm": 60, "633 nm": 64, "650 nm": 67}, "permittivity_at_633_nm": {"ε1": -7.9, "ε2": 8.3}, "dip_in_reflectance": {"wavelength_nm": 580, "reflectance_percent": 58}, "interband_ε2": {"0.5 eV": 38, "0.75 eV": 32, "1 eV": 19, "1.25 eV": 15, "1.5 eV": 15, "2 eV": 7.7, "3 eV": 4.2, "5 eV": 3.3}, "plasmonic_quality_−ε1/ε2_at_633_nm": 0.95, "colour_CIELAB": {"L*": 83, "a*": -1, "b*": -1, "C*": 1}, "sunlight_absorbed_by_an_opaque_piece_percent": 33, "daylight_through_a_10_nm_film_percent": 42, "width_of_hyperbolic_range_eV": 0.0, "absorption_of_a_small_sphere_in_water_um2_per_um3": {"400 to 700 nm": 39, "700 to 1350 nm": 5.9}, "mean_interband_ε2_from_800_to_2500_nm": 23}, "ground_state": {"method": "r²SCAN", "program": "dft", "energy_above_hull_meV_per_atom": 79, "magnetic_order": "none"}, "notes_on_the_results": {"notes": ["The free electrons' plasma energy is 4.81 eV (6.3 along a, 4.5 along b and 3.0 along c). The plasmon is given for light polarised along a, where the crystal conducts best. That polarisation's ε₁ first rises through zero at 5.40 eV, but with an ε₂ of 3.5 that is too damped to count as a plasmon. With such a loss a zero counts only if its width is under a fifth of its energy, and this one's width is more than that energy. The lowest zero that is sharp, or has little loss, is the plasmon at 10.62 eV.", "Up to 8 eV, the mean ε₂ of the transitions between bands has a local peak of 4.3 at 4.4 eV. For light polarised along a, the ε₂ of the transitions between bands is already over 1 at 0.3 eV, the lowest energy that is looked at, so no onset is given. A clear window, in which it stays under 1 just above the plasmon, is looked for only where the plasmon lies under 5 eV.", "At 633 nm, by axis, ε is −14 + 4.5i along a, −3.0 + 5.7i along b and −6.9 + 15i along c. Depending on the polarisation, it reflects 86% along a, 48% along b and 60% along c, a contrast of 38 points.", "Between 0.5 and 5 eV, a small sphere of it in water absorbs with its most prominent peak at 3.00 eV, where its cross-section for each volume is 91 μm² per μm³ and ε is −3.4 + 1.8i for the polarisation that absorbs most. The sphere's plasmon needs ε₁ near −3.5 and a small ε₂.", "From 3.53 eV to 4.58 eV, ε₁ is negative for one polarisation and positive for another, and that is the widest of several such stretches. But to count as hyperbolic it has to be larger in size than ε₂ in both, and no such range is 0.05 eV wide. Within that stretch it comes nearest at 4.16 eV, where ε is −0.74 + 3.2i along a, 1.6 + 4.6i along b and −1.6 + 4.5i along c."]}, "run_times": {"this_property": ["r²SCAN single point with independent-particle optics (4 atoms, 576 k-points, 288-point k-mesh for the optics, 63 bands, k·p interpolation between the k-points): 75 s on 4 vCPUs (Intel Xeon)."]}}